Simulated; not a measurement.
{"formula": "C9H12LiNO3", "space_group": "P-1", "property": "refractive index and optical absorption", "method": {"name": "r²SCAN+rVV10 by independent particles, moved to HSE06's gap, without excitons, local fields, phonons or spin–orbit coupling", "program": "dft", "known_error": "In our tests on 54 crystals with direct gaps over 1.2 eV, it missed the refractive index measured below the gap by 3% on average, while Abbe numbers were about a quarter too high, and absorption near the edge was often only half the measured."}, "notes": ["Local fields would lower the index and the absorption most for light polarised perpendicular to its chains.", "Coordinates of k are in the reciprocal axes of the conventional cell.", "The remaining notes are on the crystal's structure and ground state.", "The gap in r²SCAN+rVV10 is typically 20 to 30% too narrow, by our tests."], "values": {"refractive_index_at_long_wavelengths": 1.65, "electronic_permittivity": 2.72, "refractive_index_at_589_nm": 1.67, "refractive_index_at_589_nm_by_polarisation": {"at 8° from b": 1.53, "at 28° from a": 1.72, "at 26° from c": 1.76}, "birefringence_at_long_wavelengths": 0.208, "birefringence_at_589_nm": 0.23, "abbe_number": 37, "onset_of_direct_absorption_at_1_per_μm_eV": 4.87, "onset_above_band_gap_eV": 0.1, "onset_of_direct_absorption_at_10_per_μm_eV": 5.04, "direct_absorption_at_589_nm_per_μm": 0, "efficiency_of_an_ideal_solar_cell_0.5_μm_thick_by_direct_absorption_percent": 0.0}, "structure": {"cell": {"a": 5.518, "b": 7.151, "c": 12.088, "alpha": 79.14, "beta": 85.66, "gamma": 71.9}, "sites": [["Li", "2i", 0.165, 0.0308, 0.073], ["C", "2i", 0.017, 0.7472, 0.4283], ["C", "2i", 0.0268, 0.7861, 0.313], ["C", "2i", 0.0078, 0.695, 0.7513], ["C", "2i", 0.2257, 0.5936, 0.9161], ["C", "2i", 0.2437, 0.2219, 0.538], ["C", "2i", 0.2915, 0.1122, 0.8402], ["C", "2i", 0.2872, 0.6655, 0.7142], ["C", "2i", 0.3842, 0.1665, 0.6338], ["C", "2i", 0.4315, 0.6089, 0.8263], ["O", "2i", -0.0075, 0.7256, 0.866], ["O", "2i", 0.118, 0.0938, 0.9114], ["O", "2i", 0.4828, 0.9065, 0.1413], ["N", "2i", 0.219, 0.1618, 0.7253], ["H", "2i", 0.1263, 0.1747, 0.2969], ["H", "2i", 0.0482, 0.4381, 0.2517], ["H", "2i", 0.211, 0.4415, 0.9373], ["H", "2i", 0.1788, 0.6993, 0.4829], ["H", "2i", 0.1849, 0.7797, 0.2544], ["H", "2i", 0.248, 0.6435, 0.9935], ["H", "2i", 0.3195, 0.2385, 0.4531], ["H", "2i", 0.3525, 0.5478, 0.6632], ["H", "2i", 0.3106, 0.8029, 0.6643], ["H", "2i", 0.414, 0.8742, 0.3541], ["H", "2i", 0.4853, 0.2761, 0.1628], ["H", "2i", 0.4152, 0.5317, 0.1687]], "relaxed_in": "r²SCAN+rVV10", "starting_structure": "a measured one from the Crystallography Open Database"}, "ground_state": {"method": "r²SCAN+rVV10", "program": "dft", "energy_above_hull_meV_per_atom": 161, "magnetic_order": "none"}, "notes_on_the_results": {"notes": ["Every transition is moved up by 0.85 eV, which makes the least direct gap 4.80 eV, as in HSE06. The band gap in HSE06 is 4.77 eV, and without phonons nothing is absorbed between the two.", "The transition across r²SCAN+rVV10's least direct gap, at a point near k = (0.16, −0.14, 0.21), is weak: its Kane energy 2|p|²/m is 0.01 eV, as a mean over polarisations. The first transition at that point whose mean Kane energy is 1 eV or more lies 0.81 eV higher.", "Some polarisation reaches 1 per μm at 4.84 eV, and each has done so by 5.79 eV. But they don't all reach it at once until 6.03 eV.", "Up to 12 eV, the mean ε₂, smoothed, has 5 peaks, of which the lowest in energy and the most prominent are 1.2 at 5.2 eV, 2.1 at 5.8 eV, 1.5 at 6.3 eV and 2.1 at 7.2 eV.", "The onsets share the error of HSE06's gap. In our tests on crystals other than halides to which it gave 4 to 6 eV, HSE06 missed 14 measured band gaps by 0.4 eV on average, nearly always too narrow, and 28 edges of absorption by as much, either way.", "The remaining notes are on the crystal's structure and ground state.", "Its volume ends 8% smaller and its cell's b ends 6% shorter than in the measured structure from which it began. The calculation leaves out thermal and zero-point expansion."]}, "run_times": {"this_property": ["HSE06 single point with band energies (52 atoms, 18 k-points, bands at 10 k-points): 43 s on 16 vCPUs (AMD EPYC).", "r²SCAN+rVV10 single point with independent-particle optics, 2 runs (52 atoms, 40 k-points): 23 s (1 k-point for the optics, 75 empty bands) and 7.9 min (116 empty bands) on 16 vCPUs (AMD EPYC).", "Together these used 2.4 vCPU-hours."]}}